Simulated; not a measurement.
{"film": "amorphous In–Ga–Sn–Zn oxide (In:Ga:Sn:Zn = 2:1:1:2)", "defect": "one added H", "series": "Added H atoms in amorphous In–Ga–Sn–Zn oxide (In:Ga:Sn:Zn = 2:1:1:2), from site to site", "method": "Plane-wave PAW DFT in our DFT code, at the one k-point (¼, ¼, ¼) and at the film's own fixed lattice. r²SCAN found the structures, with the middle of a smooth cutoff at 330 eV in the searches and then at 540 eV. HSE06, DD-PBE0 and HISS are single points at those structures, at 510 eV. DD-PBE0 has 1/ε∞ = 0.259 of exact exchange, by the film's calculated ε∞, and HISS is a double range-separated hybrid. An even number of electrons was relaxed without spin, and then tested for a lower magnetic state in r²SCAN, but in the hybrids only at saddles with a narrow gap. \"HSE06, relaxed\" is no single point, but has each structure converged again in HSE06. At each charge DFT relaxed starting structures about the site, and for a full shell that stayed there a learned potential proposed more. The lowest form at the site was taken, which needn't be the lowest in the cell. Where hops were searched, it then settled, step by step, into any lower minimum that it reaches with its electrons kept, either over less than 0.2 eV or, if that minimum is no hop away, by a way no higher than its lowest hop. Values are for the settled form unless they say otherwise. H was searched throughout one sphere, of radius 3.5 Å about an O, so its forms lie at different places. At +1 it's a hydroxyl. At −1 it was searched as H⁻ on metal, and separately as a hydroxyl beside two electrons that metals trap within 4.2 Å of the H, and a level takes the lower of those in each method unless it says otherwise. That second search mostly began by drawing two metals together as the O between them made way, or by making room for a lone pair on any Sn, Sb or Ge. It had no learned potential, hops or settling, so how fast its form arises is unknown, and charge 0 wasn't started from it. A formation energy has the Fermi level at the conduction edge, counts O from ½O₂ and H from ½H₂ at rest, and has Kumagai and Oba's correction for a charge's images. A level (q/q′) is the Fermi level at which those charges tie. Levels are counted from the same method's conduction edge in the perfect cell, with its atoms at rest, so a negative one is in the gap and a positive one in the band. That edge is at Γ, from a 2×2×2 mesh. Electrons that spread over more than a quarter of the atoms are the band's, and give no value. Atoms' shares and charges, lengths and harmonic wavenumbers are r²SCAN's. A free energy adds the ideal gas and three modes for each atom that comes or goes, and no other change in the film's vibrations or edges. To see whether the glass itself had relaxed, each full shell's form was undone, with any missing O put back in the best of up to 25 holes. A form one hop away wasn't, and may include such a gain. It's the end of one of the lowest few hops, and others may end lower. A metal counts as bonded to O and to H within 2.65 and 2.45 Å for In, 2.35 and 2.2 Å for Ga, 2.6 and 2.35 Å for Sn and 2.5 and 2.25 Å for Zn. A bond to O is broken or made if it passes that by 0.15 Å on both sides. Coordinates are in Å from the O, the vacant site, the H or the middle of two H.", "film's_making": "The film is modelled by 6 cubic and periodic cells of 145 atoms, with no surface and no hydrogen of their own. They're fully oxidised (In at +3, Ga at +3, Sn at +4, Zn at +2), so no cation dopes them, and they have no carriers. A learned potential cooled each from a melt, at 30 K/ps from 1,900 to 700 K, at no pressure. Its cations began mixed at random, and cells so small can't show whether they would separate. 1 more of this film's cells was dropped for beginning to crystallise. r²SCAN relaxed the cells to zero pressure, though a cube keeps a shear stress, mostly of 1 to 2 GPa, and aged them: it put a vacancy (neutral, and +2) or a proton at each O, or a hydride beside each metal atom, relaxed, undid that and relaxed again, and kept forms that were over 0.04 eV lower with no O–O or metal–metal bond. A wider search can still find lower ones. A sputtered or ALD film isn't made so, and its structure may differ.", "known_errors": "A random sample of defects was repeated, across some tens of amorphous oxides of In or Sn with various other cations. At the same structures, 34 r²SCAN levels differed in VASP by 0.03 eV, and 70 formation energies by 0.05 (root mean squares; 2 and 4% of the gap). From each method's conduction edge, 136 levels lay on average 0.53 eV higher in r²SCAN than in the RPA with G₀W₀'s edge, and 0.38 higher in HSE06 (20 and 14% of G₀W₀'s gap). DD-PBE0's and HISS's differed from the RPA's by 2 and 4% of it (root mean squares), though their gaps are 19 and 23% wider. None of those was a one-electron level, or that of a hydroxyl's own search. At 16 sites in ten oxides with other cations than In, Ga and Zn, about 50% more starts were added to r²SCAN's search for a hydroxyl at −1. Fourteen kept their energy within 0.05 eV. One came out 0.09 eV higher, and one 0.74 lower, which lowers its level by about a third of r²SCAN's gap. The following tests are of the same methods in amorphous In–Ga–Zn oxides. At 34 sites r²SCAN's search was repeated with twice the effort and another seed. Of their 60 forms, 49 kept their energy within 0.05 eV. Seven came out lower, by up to 0.4 eV (about 30% of r²SCAN's gap), and four higher, by up to 0.75. Forms in five compositions were relaxed again in cells eight times as large, in r²SCAN at the lower cutoff and with no new search. Some bare vacancies then gave their electrons to the band, and fell by 0.4 to 1.5 eV (30% of r²SCAN's gap or more), so the small cell can hold forms that a film wouldn't. They were all three neutral ones whose filled level lay within 0.3 eV of the conduction edge, three of 13 from there to 0.7, and seven of nine at +1 within 0.6, but none of 13 deeper forms. With electrons kept at the defect, 39 levels moved by 0.05 eV (root mean square; 4% of that gap), and 81 formation energies by 0.06, but 20 others, in which more than five atoms move over 0.5 Å, by 0.18 (15%). Those tests were made before the hydroxyl was searched at −1. With about twice the starts its energy stayed within 0.05 eV at 17 of 24 sites, fell at six, by up to 0.3 eV (about 25% of r²SCAN's gap), and rose at one, by 0.4. A site then also starts from the whole cell's other minima, which lowered about one in eight, by a median of 0.3 eV and up to 1.2. Others may be missed by as much. In cells eight times as large, 20 forms with two electrons trapped beside one H were relaxed again too. Five of the nine whose filled level lay over r²SCAN's conduction edge or within 0.3 eV of it gave them to the band, but none of 11 deeper ones. With their electrons kept, their levels moved by 0.05 eV (root mean square; 3% of r²SCAN's gap). With the hydroxyl, 13 r²SCAN levels differed in VASP by 0.02 eV (2% of the gap), and 11 lay on average 0.57 eV over the RPA's, HSE06's 0.36 over, DD-PBE0's 0.04 under and HISS's 0.06 over (19, 12, 1 and 2% of G₀W₀'s gap). The correction for images puts its whole charge at the H, which by a model of two point charges lowers its level by about 0.02 eV.", "lab_check": "Nothing that this method gives for defects in this film has been checked against measurements. Against six measured amorphous oxides with Sn or Mg, HSE06's gaps were on average 31% too narrow, and HISS's and DD-PBE0's 12 and 15% off (root mean squares). What follows is of the same method in oxides of In, Ga and Zn alone. We found no measured thermodynamic level or formation energy of this defect in an amorphous film, so those and their trends with composition are unchecked. r²SCAN and HSE06 make H a shallow donor in crystalline ZnO, In₂O₃ and β-Ga₂O₃, as H or muonium is observed to be, while DD-PBE0 and HISS put its (+1/−1) level 0.3 eV under β-Ga₂O₃'s conduction edge. In dense amorphous InGaZnO₄ each method makes the lowest H⁺ stabler than the lowest H⁻ up to the conduction edge, in all eight cells, and in HSE06 no neutral atom was stable at any of 58 sites, as measured carriers and muons imply. A hydroxyl beside two trapped electrons, which was searched after that check, is stabler than the cell's lowest H⁺ at the edge in one of them in DD-PBE0 and HISS, and in none in r²SCAN or HSE06. With no bar set, H⁻'s filled level there (at the 50 or so sites where it stood out from the valence band) was on average 27% shallower in HSE06 than a measured state that grows with H but may be OH's, and 3 to 6% deeper in HISS and DD-PBE0. Five of hydrogen's harmonic wavenumbers in crystalline ZnO and In₂O₃ were 5.3% from measured ones in r²SCAN (root mean square, with the stretches' anharmonicity taken out), which just misses our bar of 5%. HSE06's gap of amorphous InGaZnO₄ is 21% under measured ones, and DD-PBE0's and HISS's are 8 to 9% over.", "cell": {"atoms": "In20 Ga10 Sn10 Zn20 O85", "side_Å": 12.21, "film's_density_g/cm³": 6.36}, "site": "cell 6, site 74, an O that was chosen at random, apart from its cell's others", "cell's_gap_eV": {"r²SCAN": 0.88, "HSE06": 1.97, "DD-PBE0": 2.75, "HISS": 2.88, "HSE06, relaxed": 2.05}, "calculated_static_permittivity_in_the_correction": 14.9, "charges": [{"charge": "+1", "starting_structures": "51, of which 9 went to another place or bonding", "hydrogen_is": "a hydroxyl", "hydrogen": [{"nearest_O_Å": 0.987, "next_O_Å": 1.79, "between_those_O_Å": 2.7, "nearest_O's_metals": "Ga at 1.82 Å (4 O), Ga at 2.20 Å (5 O)", "Bader_charge_e": 0.63}], "from_the_chosen_site_Å": 2.28, "film's_change": {"furthest_move": "O by 1.36 Å", "move_over_0.5_Å": "5 O, 2 Zn, 1 Ga and 1 Sn", "bonds_broken": "2 In–O, 3 Ga–O, 1 Sn–O and 4 Zn–O", "bonds_made": "3 In–O, 2 Ga–O, 1 Sn–O and 1 Zn–O"}, "atoms_within_3.5_Å_xyz": "H 0.00 0.00 0.00; O -0.12 0.98 0.05; O -0.37 -1.60 -0.70; Ga -0.46 1.57 1.73; O 1.27 -1.42 1.56; O 1.90 0.21 -1.56; In 0.15 -0.69 -2.57; Ga 1.11 1.92 -1.52; Zn -2.40 -1.15 -0.37; O -2.26 -0.50 1.50; O -0.37 1.42 -2.58; Sn 0.71 -2.96 0.31; In -0.78 -1.34 2.71; Ga -2.05 1.65 -1.87; O -3.29 0.64 -0.86; O -1.95 -1.03 -2.67", "H's_wavenumbers_cm⁻¹": [3284, 1218, 678], "formation_energy_eV": {"r²SCAN": -1.24, "HSE06": -1.09, "DD-PBE0": -0.77, "HISS": -0.93, "HSE06, relaxed": -1.08}, "of_which_the_images'_correction_in_r²SCAN_eV": 0.07}, {"charge": "0", "searched_without": "any start from the hydroxyl beside trapped electrons, which with one electron may be a form too, and the lowest", "starting_structures": "2, of which 1 trapped their charge elsewhere in the film and 1 gave electrons to the conduction band", "no_form": "r²SCAN found none here, and the hybrids weren't tried."}, {"charge": "−1", "searched_as": "H⁻ on metal", "starting_structures": "45, of which 8 went to another place or bonding and 13 gave electrons to the conduction band", "hydrogen_is": "H on metal", "hydrogen": [{"nearest_O_Å": 2.311, "its_metals": "Zn at 1.75 Å (4 O), In at 1.76 Å (4 O)", "Bader_charge_e": -0.4}], "from_the_chosen_site_Å": 2.63, "film's_change": {"furthest_move": "O by 1.66 Å", "move_over_0.5_Å": "2 O and 1 In", "bonds_broken": "4 In–O and 1 Zn–O", "bonds_made": "1 In–O, 1 Ga–O and 1 Zn–O"}, "atoms_within_3.5_Å_xyz": "H 0.00 0.00 0.00; Zn -0.36 -1.67 0.41; In 1.63 0.59 -0.24; O -1.96 -1.07 -0.60; O -0.56 -1.17 2.32; O -0.86 1.72 1.88; O 1.87 0.45 1.92; O -0.09 0.32 -2.70; In -0.52 2.76 0.13; O 0.98 2.33 -1.25; O 1.24 -2.67 -0.23; O 2.50 -0.56 -1.73; Sn 0.19 0.58 3.13; In -3.24 0.42 0.14; Ga 1.12 -1.26 -2.94; In -1.97 -0.74 -2.68", "H's_wavenumbers_cm⁻¹": [1803, 881, 627], "highest_filled_Kohn–Sham_level_with_over_8%_on_H,_where_near_or_over_the_valence_edge_eV": {"r²SCAN": -0.87, "HSE06": -1.86, "DD-PBE0": -2.63, "HISS": -2.63, "HSE06, relaxed": -1.94}, "formation_energy_eV": {"r²SCAN": 1.39, "HSE06": 1.23, "DD-PBE0": 0.88, "HISS": 0.73, "HSE06, relaxed": 1.18}, "of_which_the_images'_correction_in_r²SCAN_eV": 0.09, "a_lower_form_one_hop_away": {"hop": "from H on metal to a hydroxyl", "barrier_in_r²SCAN_eV": 0.81, "formation_energy_eV": {"r²SCAN": 1.17, "HSE06": 0.93, "DD-PBE0": 0.59, "HISS": 0.54, "HSE06, relaxed": 0.9}}, "to_add_for_a_free_energy_eV": {"for its H, against 0.05 bar of H₂": {"100 °C": 0.32}}}, {"charge": "−1", "searched_as": "a hydroxyl beside two trapped electrons", "starting_structures": "113, of which 14 went to another place or bonding, 57 gave electrons to the conduction band and 8 trapped their charge elsewhere in the film", "hydrogen_is": "a hydroxyl", "hydrogen": [{"nearest_O_Å": 1.004, "next_O_Å": 1.67, "between_those_O_Å": 2.65, "nearest_O's_metals": "Sn at 2.13 Å (5 O), In at 2.24 Å (6 O), In at 2.57 Å (5 O)", "Bader_charge_e": 0.61}], "trapped_electrons": {"of_the_highest_filled_level": "Sn with 5 O has 17% (and gains 0.66 e), In with 4 O has 15% (and gains 0.39 e)", "closest_of_those_metals": "Sn–In at 2.92 Å, against 3.51 in the perfect film"}, "from_the_chosen_site_Å": 1.15, "film's_change": {"furthest_move": "O by 1.67 Å", "move_over_0.5_Å": "2 O and 1 Zn", "bonds_broken": "1 Ga–O, 1 Sn–O and 2 Zn–O", "bonds_made": "1 In–O, 1 Ga–O and 1 Zn–O"}, "atoms_within_3.5_Å_xyz": "H 0.00 0.00 0.00; O 0.37 -0.67 -0.65; O -0.85 0.85 1.15; Zn -2.34 0.09 0.18; Sn 1.48 -1.92 0.67; In 0.58 0.41 -2.60; O -1.51 -0.03 -2.47; Ga 0.17 2.47 1.56; O 1.44 1.17 2.27; O -0.06 -1.98 2.19; O -2.25 -2.00 -0.13; O 2.42 1.16 -1.50; In -0.29 0.00 3.08; In -1.34 -2.06 -1.98; O 0.10 2.42 -2.23; O -2.88 1.86 -0.55; O 1.26 3.24 0.19", "H's_wavenumbers_cm⁻¹": [2943, 1224, 964], "trapped_electrons'_Kohn–Sham_level_eV": {"r²SCAN": -0.19, "HSE06": -0.73, "DD-PBE0": -1.45, "HISS": -1.23, "HSE06, relaxed": -0.8}, "formation_energy_eV": {"r²SCAN": 0.5, "HSE06": 0.31, "DD-PBE0": -0.01, "HISS": 0.13, "HSE06, relaxed": 0.27}, "of_which_the_images'_correction_in_r²SCAN_eV": 0.1, "relaxed_at_+1,_in_r²SCAN_at_the_lower_cutoff": {"over_the_form_given_at_+1_eV": 1.1, "film's_furthest_atom_from_its_first_place_Å": 1.3}}], "level_(+1/−1)_from_the_conduction_edge_eV": {"r²SCAN": 0.87, "HSE06": 0.7, "DD-PBE0": 0.38, "HISS": 0.53, "HSE06, relaxed": 0.67}, "that_level_with_each_form_at_−1_eV": {"searched as H⁻ on metal": {"r²SCAN": 1.31, "HSE06": 1.16, "DD-PBE0": 0.83, "HISS": 0.83, "HSE06, relaxed": 1.13}, "searched as a hydroxyl beside two trapped electrons": {"r²SCAN": 0.87, "HSE06": 0.7, "DD-PBE0": 0.38, "HISS": 0.53, "HSE06, relaxed": 0.67}}, "that_level_with_the_lower_forms_one_hop_away_eV": {"r²SCAN": 0.87, "HSE06": 0.7, "DD-PBE0": 0.38, "HISS": 0.53, "HSE06, relaxed": 0.67}, "stable_charge_at_the_conduction_edge,_before_any_hop": {"r²SCAN": "+1", "HSE06": "+1", "DD-PBE0": "+1", "HISS": "+1", "HSE06, relaxed": "+1"}, "those_methods_agree_on_it": true, "notes": ["At charge +1, the film doesn't go back once the defect is undone, but in r²SCAN stays 0.09 eV over where it began.", "In the first form at −1, the film doesn't go back once the defect is undone, but in r²SCAN stays 0.67 eV over where it began.", "In the second form at −1, in r²SCAN, the highest filled level lies over the conduction edge or within 0.3 eV of it, so in a larger cell the band may take its electrons.", "In the second form at −1, the film doesn't go back once the defect is undone, but in r²SCAN stays 1.14 eV over where it began."], "note_on_the_runs": "A run of rough relaxations has up to four, with the time of all and the steps of the longest.", "run_times": ["rough r²SCAN relaxations of a search, in our DFT code, 63 runs (145 to 146 atoms): 55 to 2,040 s each on 4 vCPUs (AMD EPYC, Intel Xeon).", "relaxations with a learned potential, and not DFT, 2 runs (146 atoms): 6 to 8 s each on one shared H100.", "r²SCAN relaxation and single point, in our DFT code, 7 runs (145 to 146 atoms): 109 to 446 s each on 8 vCPUs (AMD EPYC, Intel Xeon).", "single points in HSE06, DD-PBE0, HISS, with the search for lower states, in our DFT code, 4 runs (145 to 146 atoms): 37 to 43 s each on one H100.", "HSE06 relaxation and single point, in our DFT code, 4 runs (145 to 146 atoms): 24 to 32 s each on one H100.", "r²SCAN force constants by finite differences, in our DFT code, 3 runs (146 atoms): 185 to 417 s each on 8 vCPUs (AMD EPYC, Intel Xeon).", "the molecule H₂ in each method, in our DFT code (2 atoms): 61 s on one H200.", "single points in r²SCAN, HSE06, DD-PBE0, HISS, with the search for lower states, in our DFT code (145 atoms): 96 s on one H100.", "single points in HSE06, with the search for lower states, in our DFT code (145 atoms): 41 s on one H100."]}